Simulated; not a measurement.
{"defect": "a vacancy of O", "passivant": "F", "place": "1.0 Å into the amorphous HfO₂ from interface 2, the lower (001) face of Si under HfO₂", "stack": "HfO₂ on Si(001)", "series": ["the passivants of one O vacancy (at O120, a vacancy of O) in a stack of HfO₂ on Si(001), by the passivant"], "model": "The clean cell has 237 atoms and is 10.9 × 10.9 Å in the plane. It repeats 17 Å of Si and 14 Å of amorphous HfO₂, with no vacuum. The cell is a periodic stack of 17 Å of Si(001), at its own r²SCAN lattice in the plane, and 14 Å of amorphous HfO₂, of about 10.0 g/cm³. The channel's two faces have 24 Si–O and 4 Si–H bonds, and 2 Si–Si between their own atoms. The film has just enough oxygen to close every shell. The learned potentials NEP89 and PET-MAD melted the film and cooled it over about 160 ps, with restraints that kept the faces' chosen bonds, the layers and a small dipole, and kept it from crystallising. It was chosen from several such quenches for a clean gap and a weak field in the channel, in r²SCAN. r²SCAN made and undid 24 defects in it, to let it settle, and relaxed its atoms and its period. A real interface has many local structures, and this is only one model.", "method": "Plane-wave PAW DFT in our DFT code, with waves that fade out about a cutoff of 510 eV and end at 561, the one k-point (¼, ¼, ¼) and 0.01 eV of Gaussian smearing. The meta-GGA r²SCAN and the screened hybrid HSE06 each relaxed all the atoms, at a fixed lattice. The learned potential PET-MAD, which knows no charge, relaxed 40 starts of the bare defect and 46 with the passivant, and proposed their forms. Rough neutral single points, and then the relaxed states' orbitals, suggested which charges could be stable with the Fermi level between about -1.6 and 2.7 eV on HSE06's scale below. No charge past ±4 was tried, nor past ±2 in a cell that differs from the clean one only by an O atom or an added H. r²SCAN relaxed the likeliest forms, and any that were built by rule, with the charge +2, +1 or 0 when bare and +3, +2, +1, 0 or −1 with the passivant. In each charge that the bare defect or the passivated one held, it also relaxed any new form among the lowest two that another learned potential found from those forms and 32 or more distortions. For the bare and the passivated defect that search had two rounds, whose starts and forms are counted together, repeats included. The second had more and other distortions, and handed up to twice as many forms to r²SCAN. At the last, a form in which the passivant had left the vacancy also counted if its charge lay at either of them. Where the passivant lay over 1.2 Å above or below the vacancy, and the fitted dipole put the charge towards that, the model of the images was centred where that dipole was least, of five points from one to the other. In the end each charge's Gaussian was moved across the layers from the defect's centre, by its fitted dipole over that charge and by 4 Å at most. The dipole was fitted again there, and that correction is the one used unless it gave a lower energy. The forms were then ranked again. HSE06 relaxed the lowest of them, and further starts. Each charge's lowest state was then solved again with a free spin and a search for lower electronic states. A charge counts only if it stays at the defect, and its periodic images are removed by this study's own solution of Komsa and Pasquarello's model for layered dielectrics. The single points are only of the charges that HSE06 holds. So small a cell can't show a shallow level. A layer's band edges are calculated apart, in the same functional on a k-mesh, and lined up by the potential at its inner atoms. They are the bulk material's, and lack a thin layer's confinement, though a monolayer's are those of the lone sheet. A crystal's have r²SCAN's shift from spin–orbit coupling, which nothing else has, and a glass's lie in the tails of its bands. No energy has vibrations or temperature.", "known_errors": "Against 10 measured activation energies of H₂'s reaction with dangling bonds and of the H's loss, with zero-point terms, HSE06 was 0.35 eV off on average (16% of their size). That missed our marks, but beat predicting no change between like cases. The others' mean misses were: HISS 0.36 eV (17%), r²SCAN 0.39 eV (18%). At the Si and Ge of a channel, its barriers counted from H₂ in the gas were on average 0.33 eV too low (21%), and its energies to free an H atom 0.48 eV too high (18%). Some of the measured barriers count from H₂ dissolved in the oxide, which could move that first error by 0.1 eV (6%) either way. Those are all in Si, SiGe, SiC or SiO₂, and no other material's, passivant's or step's energy was checked. r²SCAN's anharmonic X–H stretches were on average 2.6% from 12 measured ones, some of them on free surfaces. That failed our check, as it did no better between like cases than predicting no change. Against 10 measured levels of dangling bonds at Si and SiC under SiO₂, HSE06 was 0.58 eV off on average (28% of the gap). That failed our check, as it did no better between like cases than predicting no change. On Si its +1/0 levels were on average 0.31 eV too low (28%), and its 0/−1 levels 0.13 eV too high (12%). On SiC those of a C adatom over a second-layer C, which may not be the measured centre, were 2.01 eV too high (62%). Against 46 measured levels of main-group defects in bulk crystals, placed in the middle of such stacks' channels, HSE06 gave a value for 43, and was 0.13 eV off on average (7% of the gap). That missed our marks, but beat predicting no change between like cases. Against 24 measured levels of transition metals placed likewise, HSE06 was 0.18 eV off on average (13% of the gap). That passed our check. Against 9 measured levels in insulators, which are less surely assigned, HSE06 gave a value for 7, and was 0.54 eV off on average (8% of the insulator's calculated gap), mostly too low. That missed our marks, but beat predicting no change between like cases. Against 36 measured valence offsets at insulators, HSE06 was 0.73 eV off on average (36% of their size), mostly too low. That missed our marks, but beat predicting no change between like cases. HSE06's isotropic hyperfine couplings were a median of 22% from 9 measured ones. That missed our marks, but beat predicting no change between like cases. This stack's HSE06 barrier for holes from Si into amorphous HfO₂, as a mean over its interfaces, is 0.20 eV (8%) under the median of 6 laboratories' measurements, which span 0.6 eV. This stack's HSE06 barrier for electrons from the valence edge of Si into amorphous HfO₂, as a mean over its interfaces, is 0.07 eV (2%) under one laboratory's measurement. A 4×4 k-mesh moved r²SCAN's formation energies of seven defects by up to 0.03 eV (about 1%) in a stack on Si that is 12 Å wide, and a Si vacancy's by 0.18 eV (about 5%) in one of 11 Å. The search for forms had one round unless the method says two, and it can miss a lower one, above all in a glass. After one round, a harder search put some charge over 0.1 eV lower in r²SCAN in 18 of 70 random defects, by 0.55 eV on average (19% of those formation energies) and up to 1.3. After two, a third round did so in 8 of 50 others, by 0.47 eV on average (23% of those formation energies) and up to 1.0. A state with fewer than two unpaired electrons had our DFT code's light search for lower electronic states, and its standard one lowered none of 180 such states. In 139 defects, VASP's r²SCAN levels on the same structures differed by 0.02 eV on average (0.8% of the first layer's HSE06 gap). In 73 cases drawn at random, a wider search from another seed found a passivated form over 0.1 eV lower in r²SCAN for 21, by up to 3.44 eV (74% of its binding energy). In 69 cases, VASP's r²SCAN binding energy on the same structures differed by 0.03 eV on average (0.5%).", "notes": ["In HSE06's charge +3 the passivated vacancy has moved or spread, by the test that the bare one has. Such a charge's energies and levels include that rearrangement.", "The lone interstitial: In HSE06's charge −1 it brings the new bonds Hf135–O150, Hf135–O188, O178–Hf236, Hf206–F238, Hf215–F238 and O221–Hf223.", "At a level outside the gap of Si, one of the two charges would in time give its carrier to those bands. It stays at the defect here, since this thin cell's gap is wider or its own atoms hold it.", "Bare: No vacancy was annealed. An ionic glass can close up around an ionised one, so charge +2 may reach lower forms, which would raise its levels. In two bulk cells of amorphous IGZO, anneals gained 0.5 to 0.9 eV, though much of that may have been the glass's own ageing.", "Bare: The defect may have further levels in its own layer's wider gap, since a charge whose orbital lies in the bands of Si can't be kept on it here.", "With the passivant: In HSE06 these atoms have left their sites in the clean stack, by up to 2.3 Å: in charge +3, F238 and O155; in charge 0 and −1, F238. The energies and levels of such a charge include that rearrangement.", "With the passivant: The defect may have further levels in its own layer's wider gap, since a charge whose orbital lies in the bands of Si can't be kept on it here.", "With the passivant: In charge +3 it lies 0.8 Å into the Si from interface 2, the lower (001) face of Si under HfO₂."], "conventions": "Edges, levels and orbitals count from each functional's own valence edge of Si, where that layer comes nearest to the bare defect, though a lone interstitial inside that layer counts from the edge at its own place. A built-in field makes that edge vary with depth, which moves any energy that changes the charge. A binding energy is what it takes to remove the passivant, and a reaction energy is negative where passivation gives energy off. An energy at an edge or at mid-gap has the Fermi level there in Si, and each defect in its lowest held charge. Atoms keep their numbers in the clean stack, added ones follow those, and z runs across the layers. Each near atom is at its periodic image nearest the defect, so a bond may cross the cell's edge. An IAO charge is an atom's charge in our DFT code's intrinsic atomic orbitals.", "band_edges_eV": {"HSE06": {"Si": {"valence": 0.0, "conduction": 1.13}, "amorphous HfO₂": {"valence": -2.84, "conduction": 2.72}}, "HISS": {"Si": {"valence": 0.0, "conduction": 1.41}, "amorphous HfO₂": {"valence": -3.2, "conduction": 3.16}}, "TASK": {"Si": {"valence": 0.0, "conduction": 1.0}, "amorphous HfO₂": {"valence": -2.58, "conduction": 2.74}}, "r²SCAN": {"Si": {"valence": 0.0, "conduction": 0.76}, "amorphous HfO₂": {"valence": -2.31, "conduction": 2.14}}, "G₀W₀ from HSE06, in the bulk crystal, on HSE06's scale, with no like correction to the defect's levels": {"known_error": "G₀W₀'s edges aren't shown to be better than the hybrids'. It has no vertex terms or vibrations, its gap of Si is 1.41 eV, or 26% over the 1.12 measured at room temperature, and a start from r²SCAN made seven crystals' gaps 6 to 15% narrower.", "Si": {"valence": -0.55, "conduction": 0.86}}}, "binding_energy_eV": {"against a free F atom": {"with both in charge +2": {"HSE06": 5.05, "HISS": 5.29, "r²SCAN": 5.36}, "with both in charge +1": {"HSE06": 6.36, "HISS": 6.56, "r²SCAN": 6.53}, "with both in charge 0": {"HSE06": 4.29, "HISS": 4.47, "r²SCAN": 4.61}, "at the valence edge": {"HSE06": 6.36, "HISS": 6.5, "r²SCAN": 6.36}, "at mid-gap": {"HSE06": 5.83, "HISS": 6.1, "r²SCAN": 5.98}, "at the conduction edge": {"HSE06": 5.26, "HISS": 5.4, "r²SCAN": 5.6}}, "against interstitial F, as found at one place 6.0 Å into the amorphous HfO₂": {"at the valence edge, where HSE06 gives that the charge −1": {"HSE06": 2.68, "r²SCAN": 2.11}, "at mid-gap, where HSE06 gives that the charge −1": {"HSE06": 1.58, "r²SCAN": 1.35}, "at the conduction edge, where HSE06 gives that the charge −1": {"HSE06": 0.46, "r²SCAN": 0.6}}}, "reaction_energy_at_mid-gap_eV": {"exchanging atoms with F₂ molecules": {"HSE06": -5.05, "HISS": -5.45, "r²SCAN": -5.12}, "from HF, giving off 1/2 H₂": {"HSE06": -2.14, "HISS": -2.41, "r²SCAN": -2.3}}, "effect on the gap of Si": {"bare, it has a deep level in the gap; with the passivant, it has the charge +1 across the gap, as a fixed charge or an ionised donor": ["HSE06", "HISS"], "bare, it is neutral across the gap; with the passivant, it has the charge +1 across the gap, as a fixed charge or an ionised donor": ["TASK", "r²SCAN"]}, "lowest_held_charges_as_the_Fermi_level_rises_through_that_gap": {"bare": {"HSE06": ["+1", "0"], "HISS": ["+2", "+1", "0"], "TASK": ["0"], "r²SCAN": ["0"]}, "passivated": {"HSE06": ["+1"], "HISS": ["+1"], "TASK": ["+1"], "r²SCAN": ["+1"]}}, "charge_transition_levels_eV": {"bare": {"+2/+1": {"HSE06": -0.04, "HISS": 0.06, "TASK": -0.37, "r²SCAN": -0.31}, "+1/0": {"HSE06": 0.03, "HISS": 0.24, "TASK": -0.24, "r²SCAN": -0.17}}, "passivated": {"+3/+2, which are never the lowest together in HSE06": {"HSE06": 0.5, "r²SCAN": 0.04}, "+3/+1": {"HSE06": -0.42, "HISS": -0.25, "TASK": -0.79, "r²SCAN": -0.72}, "+2/+1, which are never the lowest together in HSE06": {"r²SCAN": -1.48}, "+1/0, which are never the lowest together in HSE06": {"HSE06": 2.1, "HISS": 2.33, "TASK": 2.08, "r²SCAN": 1.74}, "+1/−1": {"HSE06": 1.41, "HISS": 1.68, "TASK": 1.23, "r²SCAN": 1.1}, "0/−1, which are never the lowest together in HSE06": {"HSE06": 0.72, "HISS": 1.02, "TASK": 0.38, "r²SCAN": 0.46}}}, "agreement_of_the_functionals": {"spread_of_the_binding_energy_at_mid-gap": "0.27 eV, or 5% of HSE06's binding energy", "all_give_the_reaction_with_the_elements_one_sign": true}, "bare_at_mid-gap_in_HSE06": [{"charge": "0", "net_spin_moment_mu_B": 0, "atoms": [{"atom": "Si2", "bonds_angstrom": {"O118": 1.673, "Si10": 2.386, "Si9": 2.451, "Hf143": 2.934}, "bond_angles_degrees": [85.4, 96.2, 101.9, 102.2, 108.4, 148.4], "iao_charge": 0.26, "iao_charge_in_the_clean_stack": 1.06}, {"atom": "Hf143", "bonds_angstrom": {"O161": 2.041, "O197": 2.057, "O155": 2.067, "O158": 2.206, "O134": 2.215, "Si2": 2.934}, "iao_charge": 1.49, "iao_charge_in_the_clean_stack": 1.58}, {"atom": "O158", "bonds_angstrom": {"Hf169": 2.026, "Hf143": 2.206, "Hf147": 2.279}, "bond_angles_degrees": [101.5, 121.1, 136.4], "iao_charge": -0.83, "iao_charge_in_the_clean_stack": -0.84}, {"atom": "Hf215", "bonds_angstrom": {"O233": 1.926, "O151": 1.97, "O221": 1.987, "O161": 2.113, "O128": 2.294}, "iao_charge": 1.61, "iao_charge_in_the_clean_stack": 1.61}], "distances_across_the_defect_angstrom": {"Si2–Hf143": 2.93}, "broken_bonds_angstrom": {"O158–Hf215": 3.2}, "largest_move_of_a_host_atom_angstrom": {"within 5 Å": 0.57, "beyond": 0.29}, "localised_orbitals": [{"eV": -0.51, "spin": "both", "filling": 1.0, "share_on_the_near_atoms": 0.44, "largest_shares": {"Si2": 0.19, "Hf143": 0.07, "Si10": 0.06, "O118": 0.04}}], "included_correction_for_periodic_images_eV": -0.02}], "passivated_in_HSE06": [{"charge": "+3", "net_spin_moment_mu_B": 0, "atoms": [{"atom": "F238", "bonds_angstrom": {"Si2": 1.729, "Si10": 1.831}, "bond_angles_degrees": [138.6], "iao_charge": -0.46}, {"atom": "Si2", "bonds_angstrom": {"O118": 1.597, "O155": 1.604, "F238": 1.729, "Si9": 2.323}, "bond_angles_degrees": [97.0, 101.5, 104.3, 104.7, 112.7, 131.6], "iao_charge": 1.4, "iao_charge_in_the_clean_stack": 1.06}, {"atom": "Si10", "bonds_angstrom": {"F238": 1.831, "Si21": 2.32, "Si7": 2.349, "Si20": 2.354}, "bond_angles_degrees": [97.4, 100.1, 101.8, 110.3, 112.7, 130.0], "iao_charge": 0.37, "iao_charge_in_the_clean_stack": -0.17}, {"atom": "O123", "bonds_angstrom": {"Si5": 1.642, "Hf169": 2.034}, "bond_angles_degrees": [133.8], "iao_charge": -0.86, "iao_charge_in_the_clean_stack": -0.88}, {"atom": "Hf211", "bonds_angstrom": {"O181": 1.972, "O184": 1.978, "O131": 2.041, "O175": 2.066, "O202": 2.147}, "iao_charge": 1.56, "iao_charge_in_the_clean_stack": 1.56}, {"atom": "O155", "bonds_angstrom": {"Si2": 1.604, "Hf143": 2.004}, "bond_angles_degrees": [130.8], "iao_charge": -0.85, "iao_charge_in_the_clean_stack": -0.77}, {"atom": "Hf174", "bonds_angstrom": {"O196": 1.958, "O121": 1.965, "O187": 2.037, "O137": 2.077, "O134": 2.204}, "iao_charge": 1.61, "iao_charge_in_the_clean_stack": 1.63}, {"atom": "Hf212", "bonds_angstrom": {"O216": 1.95, "O167": 2.074, "O231": 2.102, "O175": 2.155, "O161": 2.205, "O187": 2.216}, "iao_charge": 1.62, "iao_charge_in_the_clean_stack": 1.59}], "new_bonds_angstrom": {"Si2–O155": 1.6, "Si2–F238": 1.73, "Si10–F238": 1.83}, "broken_bonds_angstrom": {"Si2–Si10": 3.33, "O123–Hf211": 3.04, "O155–Hf174": 4.24, "O155–Hf212": 3.45, "O158–Hf215": 3.21}, "largest_move_of_a_host_atom_angstrom": {"within 5 Å": 2.05, "beyond": 0.47}, "included_correction_for_periodic_images_eV": 0.22}, {"charge": "+2", "net_spin_moment_mu_B": 1, "atoms": [{"atom": "F238", "bonds_angstrom": {"Si2": 1.707, "Hf143": 2.203}, "bond_angles_degrees": [98.6], "iao_charge": -0.48}, {"atom": "Si10", "bonds_angstrom": {"Si21": 2.309, "Si20": 2.329, "Si7": 2.337}, "bond_angles_degrees": [98.1, 111.9, 125.8], "iao_charge": -0.09, "iao_charge_in_the_clean_stack": -0.17}, {"atom": "Si2", "bonds_angstrom": {"O118": 1.603, "O155": 1.656, "F238": 1.707, "Si9": 2.436}, "bond_angles_degrees": [90.0, 101.3, 102.8, 103.8, 113.6, 139.8], "iao_charge": 1.35, "iao_charge_in_the_clean_stack": 1.06}, {"atom": "O155", "bonds_angstrom": {"Si2": 1.656, "Hf143": 2.219, "Hf212": 2.373}, "bond_angles_degrees": [92.7, 99.6, 160.0], "iao_charge": -0.88, "iao_charge_in_the_clean_stack": -0.77}, {"atom": "Hf174", "bonds_angstrom": {"O196": 1.951, "O121": 1.963, "O187": 2.034, "O137": 2.109, "O134": 2.209}, "iao_charge": 1.62, "iao_charge_in_the_clean_stack": 1.63}, {"atom": "O158", "bonds_angstrom": {"Hf169": 2.054, "Hf143": 2.105, "Hf147": 2.271}, "bond_angles_degrees": [101.2, 123.9, 134.8], "iao_charge": -0.82, "iao_charge_in_the_clean_stack": -0.84}, {"atom": "Hf215", "bonds_angstrom": {"O233": 1.921, "O221": 1.968, "O151": 1.985, "O128": 2.175, "O161": 2.295}, "iao_charge": 1.63, "iao_charge_in_the_clean_stack": 1.61}], "new_bonds_angstrom": {"Si2–O155": 1.66, "Si2–F238": 1.71, "Hf143–F238": 2.2}, "broken_bonds_angstrom": {"Si2–Si10": 3.64, "O155–Hf174": 3.23, "O158–Hf215": 3.11}, "largest_move_of_a_host_atom_angstrom": {"within 5 Å": 1.22, "beyond": 0.46}, "hirshfeld_spins": {"Si10": 0.5}, "hyperfine_couplings_MHz": [{"atom": "F238", "isotope": "F-19", "isotropic": 282.8, "principal_values": [252.6, 253.2, 342.7]}, {"atom": "Si10", "isotope": "Si-29", "isotropic": -202.4, "principal_values": [-337.6, -135.9, -133.8]}, {"atom": "Si29", "isotope": "Si-29", "isotropic": -45.5, "principal_values": [-54.9, -41.6, -39.9]}, {"atom": "Si28", "isotope": "Si-29", "isotropic": -28.7, "principal_values": [-38.2, -24.5, -23.5]}], "included_correction_for_periodic_images_eV": 0.14}, {"charge": "+1", "net_spin_moment_mu_B": 0, "atoms": [{"atom": "F238", "bonds_angstrom": {"Si2": 1.687, "Hf143": 2.268}, "bond_angles_degrees": [128.6], "iao_charge": -0.49}, {"atom": "O158", "bonds_angstrom": {"Hf169": 2.042, "Hf143": 2.168, "Hf147": 2.291}, "bond_angles_degrees": [100.8, 120.6, 136.6], "iao_charge": -0.84, "iao_charge_in_the_clean_stack": -0.84}, {"atom": "Hf215", "bonds_angstrom": {"O233": 1.923, "O151": 1.97, "O221": 1.985, "O161": 2.131, "O128": 2.22}, "iao_charge": 1.61, "iao_charge_in_the_clean_stack": 1.61}], "new_bonds_angstrom": {"Hf143–F238": 2.27}, "broken_bonds_angstrom": {"O158–Hf215": 3.26}, "largest_move_of_a_host_atom_angstrom": {"within 5 Å": 0.54, "beyond": 0.31}, "included_correction_for_periodic_images_eV": 0.03, "near_atoms_angstrom": {"F238": [-0.25, -2.05, -0.19], "Hf143": [-0.14, -0.65, -1.97], "O118": [-2.03, -0.68, 0.88], "Si2": [-0.92, -1.77, 1.33], "O134": [-1.49, 1.1, -1.87], "O125": [2.55, 0.82, -0.2], "Si10": [0.77, -0.67, 2.5], "H122": [-0.18, 2.76, 0.14], "O197": [0.94, 0.99, -2.46], "O158": [1.9, -1.73], "Si7": [2.62, 0.23, 1.3], "O155": [-2.11, -1.28, -1.98], "Si3": [-3.24, 0.39, 1.25], "Hf147": [3.06, 0.6, -2.1], "Si4": [-0.84, 3.43, 1.3], "Si11": [-2.09, 1.95, 2.57], "Si20": [-0.64, 0.64, 3.86], "O161": [-0.13, -1.51, -3.75], "Hf169": [2.86, -3.14, -1.72], "O151": [3.05, -0.29, -4.03], "Hf215": [1.6, -1.24, -4.97], "O233": [0.82, 0.09, -6.12], "O221": [2.39, -3.0, -5.47], "O128": [2.99, -1.05, -6.69]}}, {"charge": "0", "net_spin_moment_mu_B": 1, "atoms": [{"atom": "F238", "bonds_angstrom": {"Hf143": 1.949}, "iao_charge": -0.51}, {"atom": "Si2", "bonds_angstrom": {"O118": 1.64, "Si9": 2.332, "Si10": 2.355}, "bond_angles_degrees": [98.5, 110.1, 117.4], "iao_charge": 0.53, "iao_charge_in_the_clean_stack": 1.06}, {"atom": "O158", "bonds_angstrom": {"Hf169": 2.037, "Hf143": 2.212, "Hf147": 2.3}, "bond_angles_degrees": [98.0, 119.9, 141.7], "iao_charge": -0.84, "iao_charge_in_the_clean_stack": -0.84}, {"atom": "Hf215", "bonds_angstrom": {"O233": 1.931, "O151": 1.982, "O221": 1.997, "O161": 2.083, "O128": 2.288}, "iao_charge": 1.61, "iao_charge_in_the_clean_stack": 1.61}], "new_bonds_angstrom": {"Hf143–F238": 1.95, "Hf179–O181": 2.63}, "broken_bonds_angstrom": {"O158–Hf215": 3.13}, "largest_move_of_a_host_atom_angstrom": {"within 5 Å": 0.48, "beyond": 0.25}, "hirshfeld_spins": {"Si2": 0.52}, "hyperfine_couplings_MHz": [{"atom": "Si2", "isotope": "Si-29", "isotropic": -377.0, "principal_values": [-501.8, -315.9, -313.3]}, {"atom": "F238", "isotope": "F-19", "isotropic": 53.7, "principal_values": [17.0, 17.9, 126.2]}, {"atom": "Si9", "isotope": "Si-29", "isotropic": -43.9, "principal_values": [-59.3, -37.0, -35.5]}, {"atom": "Si10", "isotope": "Si-29", "isotropic": -31.0, "principal_values": [-42.6, -25.9, -24.5]}], "included_correction_for_periodic_images_eV": 0.0}, {"charge": "−1", "net_spin_moment_mu_B": 0, "atoms": [{"atom": "F238", "bonds_angstrom": {"Hf143": 1.969}, "iao_charge": -0.52}, {"atom": "O158", "bonds_angstrom": {"Hf169": 2.018, "Hf147": 2.268, "Hf143": 2.272}, "bond_angles_degrees": [100.2, 121.2, 138.4], "iao_charge": -0.83, "iao_charge_in_the_clean_stack": -0.84}, {"atom": "Hf215", "bonds_angstrom": {"O233": 1.93, "O151": 1.979, "O221": 1.995, "O161": 2.051, "O128": 2.459}, "iao_charge": 1.61, "iao_charge_in_the_clean_stack": 1.61}], "new_bonds_angstrom": {"Hf143–F238": 1.97}, "broken_bonds_angstrom": {"O158–Hf215": 3.11}, "largest_move_of_a_host_atom_angstrom": {"within 5 Å": 0.56, "beyond": 0.26}, "included_correction_for_periodic_images_eV": 0.05}], "higher_forms_with_the_passivant": {"charge +3": {"r²SCAN": [{"eV_higher": 0.05, "net_spin_moment_mu_B": 0, "new_bonds_angstrom": {"Si2–O155": 1.64, "Si2–F238": 1.71, "Hf143–F238": 2.27}, "broken_bonds_angstrom": {"Si2–Si10": 3.8, "O155–Hf174": 3.32, "O158–Hf215": 3.21}}]}, "charge +2": {"r²SCAN": [{"eV_higher": 0.34, "net_spin_moment_mu_B": 1, "new_bonds_angstrom": {"Si2–O155": 1.65, "Si2–F238": 1.65, "Si10–O118": 1.74, "O118–Hf143": 2.57, "Hf211–F238": 2.63}, "broken_bonds_angstrom": {"Si2–Si10": 3.16, "Si3–O118": 3.77, "O155–Hf174": 3.35, "O158–Hf215": 3.2}}]}, "charge +1": {"r²SCAN": [{"eV_higher": 1.2, "net_spin_moment_mu_B": 0, "new_bonds_angstrom": {"Si2–Si3": 2.47, "Si9–O118": 1.67, "Hf143–F238": 2.08, "Hf179–O181": 2.62}, "broken_bonds_angstrom": {"Si2–Si9": 2.92, "Si3–O118": 3.5, "O158–Hf215": 3.1}}, {"eV_higher": 1.95, "net_spin_moment_mu_B": 0, "new_bonds_angstrom": {"Si2–F238": 1.74, "Hf143–F238": 2.14}, "broken_bonds_angstrom": {"Si2–Si10": 3.31, "O155–Hf174": 3.08}}]}}, "run_times": ["r²SCAN relaxation in our DFT code, 23 runs (236 to 238 atoms): 120 to 955 s each on 16 vCPUs (AMD EPYC, AMD EPYC 9755, Intel Xeon, Intel Xeon 6975P-C).", "search of the defect's forms with the learned potential PET-MAD, 6 runs (236 to 238 atoms): 232 to 580 s each on 16 vCPUs (AMD EPYC, Intel Xeon).", "r²SCAN single point with a search for lower states in our DFT code, 5 runs (236 to 238 atoms): 243 to 1,486 s each on 16 vCPUs (AMD EPYC, Intel Xeon).", "r²SCAN rough single points on the proposed forms in our DFT code, 10 runs (236 to 238 atoms): 62 to 284 s each on 16 vCPUs (AMD EPYC, AMD EPYC 9755, Intel Xeon).", "relaxations with a learned potential, and not DFT, 16 runs (236 to 238 atoms): 3 to 16 s each on one shared H100.", "HSE06 relaxation in our DFT code, 4 runs (236 to 238 atoms): 571 to 816 s each on 16 vCPUs (AMD EPYC, AMD EPYC 9R45).", "HSE06 single point with a search for lower states in our DFT code, 2 runs (237 to 238 atoms): 1,194 to 3,579 s each on 32 vCPUs (AMD EPYC, Intel Xeon).", "HSE06 relaxation in our DFT code (236 atoms): 638 s on 32 vCPUs (AMD EPYC).", "HSE06 single point with a search for lower states in our DFT code, 3 runs (236 atoms): 53 to 63 s each on one H200.", "r²SCAN relaxation in our DFT code, 28 runs (237 atoms): 13 to 32 s each on one H100.", "r²SCAN single point with a search for lower states in our DFT code, 5 runs (237 atoms): 18 to 25 s each on one H100.", "HSE06 relaxation in our DFT code, 6 runs (237 atoms): 21 to 48 s each on one H100.", "HSE06 single point with a search for lower states in our DFT code, 5 runs (237 atoms): 55 to 78 s each on one H100.", "HISS single point with a search for lower states in our DFT code, 3 runs (236 atoms): 65 to 82 s each on one H200.", "HISS single point with a search for lower states in our DFT code (237 atoms): 1,365 s on 32 vCPUs (AMD EPYC).", "TASK single point with a search for lower states in our DFT code, 4 runs (236 to 237 atoms): 240 to 666 s each on 16 vCPUs (AMD EPYC).", "HISS single point with a search for lower states in our DFT code, 5 runs (237 atoms): 71 to 102 s each on one H100.", "TASK single point with a search for lower states in our DFT code, 5 runs (237 atoms): 17 to 28 s each on one H100."]}